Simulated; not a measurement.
{"formula": "BaSr7Mn2Ti6O24", "space_group": "Amm2", "property": "relaxed structure and formation energy", "method": {"name": "r²SCAN+U (U = 1.7 eV on Mn and 1.4 eV on Ti)", "program": "dft", "known_error": "On oxides and halides with a U in our tests, it missed measured formation enthalpies by 0.03 eV per atom and volumes by 1% on average. Its competing phases and elements may have used any of our builds. Put on one zero, their energies agreed within 0.13 meV per atom in nine of ten, but about one magnetic run in fifty ended in another state."}, "notes": ["A learned potential took the relaxation's first steps, and DFT finished it. No distortion of lower symmetry was looked for, except any that an order of spins or orbitals brings, so the crystal may be unstable against one.", "The hull is built from a list of measured and predicted phases of these elements, in the same method. Most of those were relaxed by a learned potential and then loosely by DFT, which in a few left the potential's cell as it was.", "The energies of the metals with a U, and of O₂, F₂ and Cl₂, each have a shift that is fitted to measured formation enthalpies.", "A label such as Sr1 counts that element's sites, in the structure's order.", "The formation energy is relative to bcc Ba, fcc Sr (ferromagnetic in r²SCAN, unlike the real metal; the moments lower that metal by about 8 meV per Sr atom), Mn's fitted energy, Ti's fitted energy and O₂'s fitted energy.", "Our list of phases has no other structure of this formula, so none was compared.", "The relaxed crystal is itself among the listed phases, one from the Materials Project.", "In our tests on oxides, the gap in r²SCAN with a U missed measured ones by 0.5 eV on average, and was about as often too wide as too narrow.", "r²SCAN+U can choose the wrong magnetic order, or give one to a crystal that really has none."], "values": {"formation_energy_eV_per_atom": -3.217, "energy_above_hull_meV_per_atom": 15, "band_gap_eV": 1.17, "density_g_per_cm3": 5.38, "volume_Å3_per_atom": 11.82, "magnetic_order": "antiferromagnetic", "kind_of_order_is_decided_in_this_method": true, "net_moment_μB_per_formula_unit": 0.0, "dimensions_of_bonding": 3, "is_polar": true, "nearest_neighbours_Å": {"Mn–O": 1.91, "Ti–O": 1.93, "Sr–O": 2.66, "Ba–O": 2.78}, "neighbours": {"Ba": "12 O at 2.78 to 2.81 Å [BaO₁₂ cuboctahedron]", "Sr1, Sr2, Sr3, Sr4 and Sr5": "12 O at 2.66 to 2.81 Å [SrO₁₂ cuboctahedron]", "Mn": "6 O (4 at 1.91, 1 at 1.94 and 1 at 1.96 Å) [MnO₆ octahedron]", "Ti1 and Ti2": "6 O at 1.93 to 2.01 Å [TiO₆ octahedron]", "O1": "2 Mn at 1.96 Å (177° apart), 3 Sr (1 at 2.66 and 2 at 2.72 Å) and 1 Ba at 2.79 Å", "O2, O5 and O10": "2 Ti at 1.94 to 1.97 Å (179 to 180° apart), 3 Sr at 2.72 to 2.79 Å and 1 Ba at 2.79 to 2.81 Å", "O3": "2 Mn at 1.94 Å (180° apart) and 4 Sr (1 at 2.71 and 3 at 2.72 Å)", "O4, O6 and O8": "2 Ti at 1.93 to 1.94 Å (179 to 180° apart) and 4 Sr at 2.73 to 2.81 Å", "O7": "1 Mn at 1.91 Å, 1 Ti at 1.96 Å (Mn–O–Ti 180°) and 4 Sr (1 at 2.72, 2 at 2.74 and 1 at 2.76 Å)", "O9": "1 Mn at 1.91 Å, 1 Ti at 2.01 Å (Mn–O–Ti 178°), 3 Sr (1 at 2.70, 1 at 2.73 and 1 at 2.74 Å) and 1 Ba at 2.78 Å"}, "shortest_distances_of_other_pairs_Å": {"Sr–Mn": 3.33, "Sr–Ti": 3.35, "Ba–Mn": 3.36, "Ba–Ti": 3.4, "Sr–Sr": 3.84, "Ba–Sr": 3.84, "Mn–Ti": 3.87, "Mn–Mn": 3.87, "Ti–Ti": 3.88}, "lowest_mixture_of_other_formulas": [{"formula": "Sr3MnTi2O9", "space_group": "P-3m1", "share_of_atoms": 0.469, "formation_energy_eV_per_atom": -3.16, "structure_is_from": "Alexandria"}, {"formula": "SrTiO3", "space_group": "I4/mcm", "share_of_atoms": 0.406, "formation_energy_eV_per_atom": -3.459, "structure_is_from": "the Materials Project"}, {"formula": "Ba4Mn3TiO12", "space_group": "R-3m", "share_of_atoms": 0.125, "formation_energy_eV_per_atom": -2.769, "structure_is_by_analogy": true}], "energy_above_that_mixture_meV_per_atom": 15}, "structure": {"cell": {"a": 7.797, "b": 11.012, "c": 11.011}, "sites": [["Ba", "2a", 0, 0, 0.0005], ["Sr", "2a", 0, 0, 0.495], ["Sr", "2b", 0.5, 0, 0.0014], ["Sr", "2b", 0.5, 0, 0.4947], ["Sr", "4d", 0, 0.2466, 0.2474], ["Sr", "4e", 0.5, 0.2469, 0.2473], ["Mn", "4c", 0.2516, 0, 0.2486], ["Ti", "4c", 0.2512, 0, 0.7465], ["Ti", "8f", 0.2512, 0.2482, 0.4969], ["O", "2a", 0, 0, 0.2535], ["O", "2a", 0, 0, 0.7459], ["O", "2b", 0.5, 0, 0.2486], ["O", "2b", 0.5, 0, 0.7459], ["O", "4d", 0, 0.2468, 0.4973], ["O", "4e", 0.5, 0.2486, 0.4991], ["O", "8f", 0.252, 0.1222, 0.3715], ["O", "8f", 0.2502, 0.1249, 0.6221], ["O", "8f", 0.2529, 0.1242, 0.1275], ["O", "8f", 0.254, 0.1271, 0.8722]], "relaxed_in": "r²SCAN+U (U = 1.7 eV on Mn and 1.4 eV on Ti)", "before_relaxation": {"source": "a calculated one from the Materials Project", "space_group": "Amm2", "cell": {"a": 7.925, "b": 11.13, "c": 11.126}, "sites": [["Ba", "2a", 0, 0, 0], ["Sr", "2a", 0, 0, 0.495], ["Sr", "2b", 0.5, 0, 0.0007], ["Sr", "2b", 0.5, 0, 0.4948], ["Sr", "4d", 0, 0.2473, 0.2479], ["Sr", "4e", 0.5, 0.2471, 0.2478], ["Mn", "4c", 0.2511, 0, 0.2484], ["Ti", "4c", 0.2511, 0, 0.7467], ["Ti", "8f", 0.2511, 0.2485, 0.4975], ["O", "2a", 0, 0, 0.2524], ["O", "2a", 0, 0, 0.7447], ["O", "2b", 0.5, 0, 0.2486], ["O", "2b", 0.5, 0, 0.7468], ["O", "4d", 0, 0.2468, 0.4979], ["O", "4e", 0.5, 0.2489, 0.4978], ["O", "8f", 0.2509, 0.1235, 0.3722], ["O", "8f", 0.2511, 0.125, 0.6218], ["O", "8f", 0.2535, 0.1257, 0.1256], ["O", "8f", 0.253, 0.127, 0.8718]]}}, "notes_on_the_results": {"notes": ["Through its 12 O, Ba shares faces with 6 Sr, 2 Mn and 6 Ti, and corners with 12 Sr. Through their 12 O, Sr1 and Sr5 each share faces with 6 Sr, 2 Mn and 6 Ti, and corners with 4 Ba and 8 Sr. Through their 12 O, Sr2 and Sr4 each share faces with 2 Ba, 4 Sr, 2 Mn and 6 Ti, and corners with 12 Sr. Through its 12 O, Sr3 shares faces with 6 Sr, 2 Mn and 6 Ti, and corners with 12 Sr. Through its 6 O, Mn shares faces with 1 Ba and 7 Sr, and corners with 2 Mn (Mn–O–Mn 177 to 180°) and 4 Ti. Through its 6 O, Ti1 shares faces with 1 Ba and 7 Sr, and corners with 6 Ti (Ti–O–Ti 179 to 180°). Through its 6 O, Ti2 shares faces with 1 Ba and 7 Sr, and corners with 2 Mn and 4 Ti (Ti–O–Ti 179°).", "Occupations of the d shells' natural orbitals, out of 1 for each spin, with U = 1.7 eV on Mn and 1.4 eV on Ti: Mn, majority 0.99 × 3, 0.48, 0.46 and minority 0.32, 0.30, 0.15 × 3; Ti1, 0.29 × 2, 0.18 × 3 in both spins; Ti2, 0.30, 0.28, 0.19 × 2, 0.18 in both spins.", "Whether the band gap is direct is left open, since the calculated cell, of 80 atoms, is nearly 16 copies of a smaller one, whose bands it folds together."]}, "run_times": {"relaxation_and_ground_state": ["The learned potential PET-OMat, first guess at the structure, which DFT may not use (40 atoms): 9 s on 4 vCPUs (Intel Xeon).", "r²SCAN+U single point, 30 runs (spin-polarised): from 23 s (40 atoms, 3×3×3 k-mesh) to 2.1 min (80 atoms, 54 k-points) on 16 vCPUs (AMD EPYC), summing to 27 min.", "r²SCAN+U single point (40 atoms, 36 k-points, light settings): 40 s on 4 vCPUs (AMD EPYC).", "r²SCAN+U search for the lowest filling of the orbitals (40 atoms, 8 k-points, spin-polarised, light settings): 2.5 min on 4 vCPUs (AMD EPYC).", "r²SCAN+U relaxation, 2 runs (spin-polarised): 1.7 min (80 atoms, 12 k-points, 6 steps) and 2.0 min (40 atoms, 96 k-points, 7 steps) on 16 vCPUs (AMD EPYC).", "r²SCAN+U single point with band energies, 2 runs (80 atoms, 54 k-points, spin-polarised): 3.8 min (bands at 20 k-points) and 4.4 min (bands at 46 k-points) on 16 vCPUs (AMD EPYC).", "Together these used 11 vCPU-hours."]}}